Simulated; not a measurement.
{"case": "Ge in place of Si at the interface of SiO₂ on Si(001), rough model", "method": "The results below are calculated by density functional theory, and not measured. Each follows the name of its functional. The learned potential PET-MAD relaxed 282 starting structures. From its lowest, r²SCAN in our DFT code (PAW, 500 eV, Gaussian smearing of 0.1 eV) relaxed 18 to 0.02 eV/Å on a shifted 3×3 k-mesh, and gave the listed sites' values on 6×6. The slab has a dipole correction. Its two ends are held, at the distance that PET-MAD's relaxation or else the clean cell gave, unless r²SCAN's stress across it was over 0.3 GPa and so reset that. HSE06, also in our DFT code, ran on the whole cell at r²SCAN's structures. Its value is its difference from r²SCAN on 3×3, added to r²SCAN's. Taking that on 2×2 instead moves the energies and shifts that are given by up to 0.01 eV. For the lower density, only each region's lowest site, and any undistorted rival of a distorted one, were relaxed again by r²SCAN in a wider cell, with spin where they had it and values on 2×2. The meshes leave a change of under about 0.03 eV between the densities unresolved. A site has spin only where a moment is given. Nothing has spin–orbit coupling.", "check_against_measurements": "This method failed its check against measurements: at Si/SiO₂, r²SCAN missed six segregation energies from silicon's interior by 0.46 eV (root mean square), binding all five donors and acceptors 0.4 to 0.5 eV too weakly, and HSE06 did no better. Four energies that involve the oxide's interior put the dopant 2.5 to 4.6 eV too high there, and five potential steps missed measured changes in the band offset, mostly at unknown densities of dopant, by 1.06 eV, against 0.64 eV for guessing no change. No measurement tested the offsets themselves, which site is lowest, or any interface but SiO₂ on Si and on SiC.", "numerical_checks": "In 13 cases at insulators, r²SCAN single points in VASP came within 0.06 eV of our DFT code's for one segregation energy each and any shift, and a finer k-mesh moved those by up to 0.03 eV. A longer search found one lower site for that energy, of N by 0.18 eV, and a form of Se in Si that only a dense sheet can take.", "limits": "This is one ordered interface at 0 K, with one dopant atom in each cell. It has no steps, dislocations, vacancies, clusters or second phases, which can dominate a real sample, and nothing tests whether so much of the dopant would dissolve.", "interface": "Calculated figures here are r²SCAN's, unless another method is named. The slab has 30 Å of Si(001), at r²SCAN's lattice constant (a = 5.444 Å), under 14 Å of SiO₂. The oxide is one small network of SiO₄ tetrahedra, of about 2.2 g/cm³ on average, which stands in for the glass but repeats with the cell. The middle of its widest cage is about 3.2 Å from the nearest atom. No bond dangles, and hydrogen closes both outer faces. The cell has five Si atoms that bond both to O and to the semiconductor, with which they are counted. They lie over 3.6 Å of height, and of them one has one O neighbour, one has two O neighbours and three have three O neighbours. Three O atoms each bridge two of them. It is from 256 networks that were annealed by switching bonds under a model of springs. Of the denser ones with this bonding, the learned potential PET-MAD picked and annealed four of low energy, and r²SCAN's energies chose among those. It is metastable, as PET-MAD puts a network with another bonding at least 1 eV a cell lower. A real interface has many local structures, and this is only one. It was relaxed in r²SCAN with its top free, and its outer atoms at both ends are held from then on. Two dozen coolings of 3 ps with PET-MAD, which began at 700 to 1900 K, all returned to it.", "definitions": "The segregation energy is that of the cell with Ge on the lowest site found at the interface, less that with it on the lowest found in one side's interior, both in place of Si. It is negative where the dopant prefers the interface, which reaches from about 4.1 Å under the boundary to 3.4 Å over it. The boundary is the height at which Si, below, meets SiO₂. The energies in sites count from that lowest site at the interface. Every cell is neutral and has one dopant, so in an interior too the dopants form a sheet. Its carriers can pass to the other side, 1 to 2 nm away, so that reference isn't a bulk crystal's at a set Fermi level. The shift, or potential step, is the rise that the dopant gives to the bands of SiO₂ against those of Si, from the electrostatic potential at each side's deep atoms. Ge was also tried in place of O or as an interstitial, with DFT only where the potential put that near the lowest. Sites that replace different atoms are compared at the chemical potentials that the crystals Si and SiO₂ set, which is the oxygen-poor limit, with silica or germania in the quartz form.", "dopant_density_in_1e14_per_cm2": 1.69, "segregation_energy_eV": {"from the interior of Si": {"r2SCAN": -0.07, "HSE06": -0.08}, "from the interior of SiO₂": {"r2SCAN": null, "HSE06": null}}, "potential_step_eV": {"r2SCAN": -0.01, "HSE06": -0.01}, "lowest_site_at_the_interface": {"relaxed_in": "r2SCAN", "place": "the third atomic layer of Si", "sort": "in place of Si", "height_over_the_boundary_A": -3.6, "neighbours": "4 Si at 2.42 to 2.44 Å", "replaces_atom": 11}, "partition_energy_eV": {"inside SiO₂ less inside Si": {"r2SCAN": null, "HSE06": null}}, "at_a_lower_density_in_r2SCAN": {"dopant_density_in_1e14_per_cm2": 0.42, "segregation_energy_eV": {"from the interior of Si": -0.07, "from the interior of SiO₂": null}, "potential_step_eV": -0.01, "neighbours_at_the_interface": "4 Si at 2.43 to 2.44 Å"}, "sites": [{"relaxed_in": "r2SCAN", "place": "the interior of Si", "sort": "in place of Si", "height_over_the_boundary_A": -13.3, "neighbours": "4 Si at 2.39 Å", "replaces_atom": 39, "counts_as_the_interface": false, "energy_eV": {"r2SCAN": 0.07, "HSE06": 0.08}}, {"relaxed_in": "r2SCAN", "place": "the sixth atomic layer of Si", "sort": "in place of Si", "height_over_the_boundary_A": -7.8, "neighbours": "4 Si at 2.39 to 2.40 Å", "replaces_atom": 22, "counts_as_the_interface": false, "energy_eV": {"r2SCAN": 0.07}}, {"relaxed_in": "r2SCAN", "place": "the third atomic layer of Si", "sort": "in place of Si", "height_over_the_boundary_A": -3.8, "neighbours": "4 Si at 2.38 to 2.42 Å", "replaces_atom": 12, "counts_as_the_interface": true, "energy_eV": {"r2SCAN": 0.03}, "potential_step_eV": {"r2SCAN": -0.01}}, {"relaxed_in": "r2SCAN", "place": "the third atomic layer of Si", "sort": "in place of Si", "height_over_the_boundary_A": -3.6, "neighbours": "4 Si at 2.42 to 2.44 Å", "replaces_atom": 11, "counts_as_the_interface": true, "energy_eV": {"r2SCAN": 0.0, "HSE06": 0.0}, "potential_step_eV": {"r2SCAN": -0.01, "HSE06": -0.01}}, {"relaxed_in": "r2SCAN", "place": "the first atomic layer of Si", "sort": "in place of Si", "height_over_the_boundary_A": -2.6, "neighbours": "1 O at 1.81 Å and 3 Si at 2.43 to 2.48 Å", "replaces_atom": 8, "counts_as_the_interface": true, "energy_eV": {"r2SCAN": 0.73}, "potential_step_eV": {"r2SCAN": 0.15}}, {"relaxed_in": "r2SCAN", "place": "the second atomic layer of Si", "sort": "in place of Si", "height_over_the_boundary_A": -2.6, "neighbours": "4 Si at 2.38 to 2.48 Å", "replaces_atom": 6, "counts_as_the_interface": true, "energy_eV": {"r2SCAN": 0.0, "HSE06": 0.02}, "potential_step_eV": {"r2SCAN": -0.03, "HSE06": -0.03}}, {"relaxed_in": "r2SCAN", "place": "the second atomic layer of Si", "sort": "in place of Si", "height_over_the_boundary_A": -2.3, "neighbours": "4 Si at 2.38 to 2.43 Å", "replaces_atom": 7, "counts_as_the_interface": true, "energy_eV": {"r2SCAN": 0.02}, "potential_step_eV": {"r2SCAN": -0.01}}, {"relaxed_in": "r2SCAN", "place": "the interior of SiO₂", "sort": "in place of Si", "height_over_the_boundary_A": 6.4, "neighbours": "4 O at 1.72 to 1.73 Å", "replaces_atom": 111, "counts_as_the_interface": false, "energy_eV": {"r2SCAN": 3.97, "HSE06": 3.86}}, {"relaxed_in": "r2SCAN", "place": "the interior of SiO₂", "sort": "in place of O", "height_over_the_boundary_A": 7.0, "neighbours": "2 Si at 2.37 to 2.39 Å", "replaces_atom": 155, "moved_off_that_site_A": 1.4, "largest_move_of_another_atom_A": 0.8, "counts_as_the_interface": false, "energy_eV": {"r2SCAN": 3.41}}, {"relaxed_in": "r2SCAN", "place": "the interior of SiO₂", "sort": "in place of Si", "height_over_the_boundary_A": 7.7, "neighbours": "4 O at 1.72 to 1.73 Å", "replaces_atom": 100, "counts_as_the_interface": false, "energy_eV": {"r2SCAN": 3.99}}, {"relaxed_in": "r2SCAN", "place": "the interior of SiO₂", "sort": "in place of O", "height_over_the_boundary_A": 9.2, "neighbours": "2 Si at 2.34 to 2.40 Å", "replaces_atom": 128, "moved_off_that_site_A": 1.5, "counts_as_the_interface": false, "energy_eV": {"r2SCAN": 3.28}, "raises_the_upper_ends_levels_against_the_lowers_by_eV": {"r2SCAN": -0.13}}], "change_in_an_electrons_potential_energy": {"about": "In r²SCAN, with the dopant on that lowest site: the median over the other atoms in slices of 4 Å, against the deep atoms of Si.", "height_over_the_boundary_A": [-29, -26, -21, -17, -14, -11, -6, -2, 2, 6, 10, 13], "eV": [0.0, 0.0, 0.0, 0.0, 0.0, 0.0, 0.0, -0.01, -0.01, -0.01, -0.01, -0.01]}, "why_null": ["For r²SCAN's segregation energy from SiO₂, HSE06's segregation energy from SiO₂, r²SCAN's partition energy, HSE06's partition energy and the lower density's energy from SiO₂: such values for the interior of SiO₂ missed measurements by 2.5 eV or more, so the calculated energies in the oxide are given only in sites."], "structures": {"about": "Cartesian positions in Å, both relaxed in r²SCAN. The doped one has the lowest site at the interface, and began from PET-MAD's relaxed structure. Atoms count from 1.", "cell": [[7.6995, 0.0, 0.0], [0.0, 7.6995, 0.0], [0.0, 0.0, 58.3176]], "boundary_z": 37.05, "held_atoms": [81, 82, 83, 84, 85, 86, 87, 88, 89, 90, 91, 92, 93, 94, 95, 96, 109, 110, 112, 116, 117, 118, 119, 129, 134, 142, 144, 146, 157], "clean": ["Si 6.149 6.860 42.701", "Si 4.092 1.132 38.135", "Si 6.162 5.163 36.612", "Si 3.334 7.325 49.891", "Si 5.597 1.991 34.563", "Si 5.263 5.739 34.473", "Si 1.833 2.012 34.747", "Si 2.822 5.720 34.547", "Si 5.727 3.859 33.147", "Si 5.732 0.011 33.292", "Si 1.974 0.002 33.460", "Si 2.034 3.858 33.271", "Si 3.842 3.799 31.778", "Si 3.814 0.033 31.926", "Si 0.045 7.668 32.045", "Si 0.057 3.883 31.957", "Si 3.849 1.878 30.475", "Si 3.818 5.799 30.550", "Si 0.047 1.904 30.647", "Si 0.009 5.797 30.594", "Si 5.833 1.898 29.226", "Si 5.777 5.790 29.229", "Si 1.901 1.903 29.181", "Si 1.905 5.791 29.191", "Si 5.793 3.845 27.881", "Si 5.802 7.693 27.841", "Si 1.910 7.694 27.813", "Si 1.913 3.849 27.850", "Si 3.860 3.843 26.513", "Si 3.862 7.701 26.491", "Si 7.698 7.688 26.452", "Si 7.695 3.851 26.484", "Si 3.856 1.927 25.133", "Si 3.861 5.767 25.140", "Si 7.697 1.928 25.117", "Si 0.000 5.762 25.106", "Si 5.773 1.926 23.759", "Si 5.772 5.767 23.757", "Si 1.931 1.926 23.768", "Si 1.938 5.767 23.767", "Si 5.773 3.846 22.394", "Si 5.774 7.697 22.403", "Si 1.931 7.697 22.409", "Si 1.933 3.846 22.400", "Si 3.851 3.846 21.033", "Si 3.851 7.698 21.040", "Si 0.004 7.697 21.047", "Si 0.004 3.848 21.042", "Si 3.851 1.921 19.675", "Si 3.851 5.774 19.677", "Si 0.004 1.921 19.682", "Si 0.003 5.774 19.682", "Si 5.779 1.922 18.319", "Si 5.778 5.774 18.319", "Si 1.925 1.922 18.317", "Si 1.926 5.774 18.317", "Si 5.777 3.848 16.959", "Si 5.777 7.698 16.956", "Si 1.925 7.698 16.955", "Si 1.926 3.848 16.957", "Si 3.852 3.848 15.597", "Si 3.852 7.698 15.596", "Si 0.001 7.698 15.594", "Si 0.001 3.849 15.596", "Si 3.851 1.924 14.235", "Si 3.851 5.773 14.235", "Si 0.001 1.924 14.234", "Si 0.001 5.773 14.234", "Si 5.775 1.924 12.873", "Si 5.775 5.774 12.873", "Si 1.926 1.924 12.874", "Si 1.926 5.774 12.874", "Si 5.775 3.849 11.513", "Si 5.775 7.699 11.513", "Si 1.926 7.699 11.514", "Si 1.926 3.849 11.513", "Si 3.850 3.850 10.153", "Si 3.850 7.699 10.154", "Si 0.001 7.699 10.154", "Si 0.001 3.850 10.154", "Si 3.850 1.925 8.796", "Si 3.850 5.775 8.796", "Si 0.000 1.925 8.796", "Si 0.000 5.775 8.796", "Si 5.775 1.925 7.435", "Si 5.775 5.775 7.435", "Si 1.925 1.925 7.435", "Si 1.925 5.775 7.435", "H 5.775 0.771 6.500", "H 5.775 3.079 6.500", "H 5.775 6.929 6.500", "H 5.775 4.621 6.500", "H 1.925 3.079 6.500", "H 1.925 0.771 6.500", "H 1.925 4.621 6.500", "H 1.925 6.929 6.500", "Si 3.766 2.216 36.058", "Si 3.340 4.302 37.061", "Si 6.926 4.213 41.333", "Si 2.335 1.243 44.750", "Si 1.816 4.407 39.755", "Si 4.218 2.984 40.707", "Si 0.053 5.374 47.595", "Si 1.812 7.519 39.680", "Si 6.989 0.030 38.036", "Si 2.625 6.839 46.898", "Si 3.586 0.515 42.098", "Si 5.014 2.665 45.498", "Si 6.096 1.092 50.605", "Si 7.392 6.054 50.669", "Si 7.270 1.867 43.464", "Si 4.729 4.573 50.382", "Si 6.166 2.924 48.227", "Si 7.448 2.336 35.909", "Si 5.402 5.816 45.627", "H 2.227 0.059 50.742", "H 6.005 2.037 51.720", "H 0.841 5.575 51.435", "H 4.128 3.578 51.271", "O 7.110 0.464 42.672", "O 7.122 6.288 37.299", "O 4.747 7.099 41.891", "O 7.127 3.837 36.520", "O 4.017 6.370 46.234", "O 2.539 5.413 36.153", "O 2.925 7.490 48.341", "O 0.271 4.074 40.093", "O 3.469 2.308 45.194", "O 4.629 0.529 50.229", "O 2.953 0.335 43.561", "O 5.772 6.526 44.234", "O 4.810 4.898 37.526", "O 4.326 2.253 39.278", "O 7.079 7.593 51.063", "O 5.421 4.039 40.789", "O 7.002 5.681 42.003", "O 5.220 4.247 45.345", "O 2.773 3.683 40.831", "O 2.720 0.317 38.433", "O 5.402 0.180 38.307", "O 1.549 5.625 47.022", "O 6.104 5.133 51.039", "O 5.092 3.919 48.937", "O 7.682 6.012 49.077", "O 2.368 0.521 41.026", "O 3.662 5.763 50.172", "O 6.621 6.068 46.665", "O 4.331 1.952 41.946", "O 5.408 2.199 47.000", "O 0.238 0.073 39.360", "O 1.955 0.280 45.980", "O 6.022 1.935 44.482", "O 7.434 3.784 47.684", "O 2.292 3.975 38.267", "O 0.981 1.962 44.255", "O 2.066 5.969 39.906", "O 6.701 1.834 49.291", "O 7.509 1.254 37.124", "O 7.266 3.097 42.432"], "doped": ["Si 6.155 6.855 42.698", "Si 4.101 1.127 38.128", "Si 6.168 5.167 36.600", "Si 3.335 7.325 49.890", "Si 5.604 1.988 34.546", "Si 5.272 5.734 34.456", "Si 1.838 2.035 34.748", "Si 2.838 5.691 34.535", "Si 5.732 3.856 33.127", "Si 5.727 0.009 33.268", "Ge 1.961 -0.007 33.447", "Si 2.039 3.852 33.248", "Si 3.848 3.796 31.754", "Si 3.829 0.030 31.882", "Si 0.016 7.665 31.997", "Si 0.059 3.880 31.932", "Si 3.854 1.880 30.441", "Si 3.823 5.793 30.517", "Si 0.043 1.906 30.612", "Si 0.004 5.789 30.558", "Si 5.833 1.901 29.186", "Si 5.777 5.781 29.189", "Si 1.902 1.902 29.151", "Si 1.906 5.788 29.160", "Si 5.794 3.842 27.835", "Si 5.802 7.690 27.807", "Si 1.911 7.692 27.781", "Si 1.913 3.847 27.816", "Si 3.858 3.840 26.474", "Si 3.862 7.699 26.456", "Si 7.700 7.686 26.417", "Si 7.699 3.849 26.445", "Si 3.856 1.924 25.095", "Si 3.860 5.765 25.102", "Si 7.698 1.925 25.080", "Si 0.002 5.761 25.069", "Si 5.773 1.924 23.722", "Si 5.772 5.766 23.720", "Si 1.931 1.923 23.728", "Si 1.938 5.766 23.727", "Si 5.774 3.845 22.356", "Si 5.774 7.695 22.364", "Si 1.932 7.695 22.368", "Si 1.933 3.844 22.361", "Si 3.852 3.844 20.994", "Si 3.852 7.696 20.999", "Si 0.004 7.695 21.006", "Si 0.005 3.846 21.002", "Si 3.852 1.920 19.635", "Si 3.852 5.772 19.637", "Si 0.004 1.920 19.642", "Si 0.004 5.772 19.641", "Si 5.779 1.921 18.277", "Si 5.778 5.772 18.277", "Si 1.926 1.921 18.276", "Si 1.926 5.772 18.276", "Si 5.778 3.847 16.916", "Si 5.778 7.697 16.914", "Si 1.926 7.697 16.913", "Si 1.926 3.847 16.915", "Si 3.852 3.848 15.554", "Si 3.852 7.697 15.553", "Si 0.002 7.697 15.551", "Si 0.002 3.848 15.552", "Si 3.851 1.923 14.191", "Si 3.852 5.773 14.192", "Si 0.001 1.923 14.190", "Si 0.001 5.772 14.190", "Si 5.776 1.924 12.829", "Si 5.776 5.773 12.829", "Si 1.927 1.924 12.829", "Si 1.927 5.773 12.829", "Si 5.775 3.849 11.468", "Si 5.775 7.699 11.468", "Si 1.926 7.699 11.468", "Si 1.926 3.849 11.468", "Si 3.851 3.850 10.107", "Si 3.851 7.700 10.108", "Si 0.001 7.700 10.108", "Si 0.001 3.850 10.108", "Si 3.850 1.925 8.749", "Si 3.850 5.775 8.749", "Si 0.000 1.925 8.749", "Si 0.000 5.775 8.749", "Si 5.775 1.925 7.388", "Si 5.775 5.775 7.388", "Si 1.925 1.925 7.388", "Si 1.925 5.775 7.388", "H 5.775 0.771 6.453", "H 5.775 3.079 6.453", "H 5.775 6.929 6.453", "H 5.775 4.621 6.453", "H 1.925 3.079 6.453", "H 1.925 0.771 6.453", "H 1.925 4.621 6.453", "H 1.925 6.929 6.453", "Si 3.778 2.215 36.051", "Si 3.352 4.297 37.058", "Si 6.933 4.209 41.328", "Si 2.344 1.239 44.744", "Si 1.825 4.404 39.752", "Si 4.226 2.979 40.701", "Si 0.055 5.374 47.595", "Si 1.822 7.515 39.673", "Si 6.999 0.031 38.025", "Si 2.630 6.837 46.896", "Si 3.594 0.511 42.091", "Si 5.021 2.662 45.494", "Si 6.096 1.092 50.605", "Si 7.392 6.054 50.669", "Si 7.278 1.862 43.460", "Si 4.729 4.573 50.382", "Si 6.167 2.924 48.227", "Si 7.453 2.339 35.899", "Si 5.407 5.813 45.623", "H 2.227 0.059 50.742", "H 6.005 2.037 51.720", "H 0.841 5.575 51.435", "H 4.128 3.578 51.271", "O 7.116 0.458 42.669", "O 7.131 6.291 37.284", "O 4.755 7.094 41.885", "O 7.124 3.837 36.513", "O 4.020 6.363 46.232", "O 2.546 5.397 36.141", "O 2.929 7.489 48.339", "O 0.279 4.070 40.089", "O 3.478 2.304 45.187", "O 4.629 0.529 50.229", "O 2.960 0.330 43.555", "O 5.774 6.523 44.230", "O 4.817 4.907 37.518", "O 4.332 2.248 39.273", "O 7.079 7.593 51.063", "O 5.429 4.035 40.781", "O 7.008 5.676 42.000", "O 5.228 4.244 45.340", "O 2.781 3.679 40.827", "O 2.732 0.308 38.425", "O 5.413 0.179 38.300", "O 1.551 5.624 47.022", "O 6.104 5.133 51.039", "O 5.092 3.919 48.937", "O 7.682 6.012 49.077", "O 2.377 0.520 41.017", "O 3.662 5.763 50.172", "O 6.625 6.067 46.662", "O 4.340 1.947 41.940", "O 5.411 2.199 46.999", "O 0.249 0.071 39.349", "O 1.962 0.277 45.974", "O 6.033 1.930 44.483", "O 7.436 3.784 47.685", "O 2.303 3.974 38.264", "O 0.990 1.958 44.248", "O 2.072 5.965 39.905", "O 6.701 1.834 49.291", "O 7.515 1.256 37.114", "O 7.270 3.091 42.427"]}, "run_times": ["r²SCAN relaxation in our DFT code, 23 runs (159 to 160 atoms): 99 to 397 s each on 16 vCPUs (AMD EPYC).", "search of the dopant's sites with the learned potential PET-MAD (159 atoms): 492 s on 16 vCPUs (Intel Xeon).", "r²SCAN single point in our DFT code, 24 runs (2 to 159 atoms): 4 to 264 s each on 16 vCPUs (AMD EPYC).", "HSE06 single point in our DFT code, 6 runs (159 atoms): 80 to 313 s each on 16 vCPUs (AMD EPYC).", "HSE06 single point in our DFT code, 4 runs (159 atoms): 116 to 158 s each on 32 vCPUs (AMD EPYC).", "r²SCAN relaxation in our DFT code, 4 runs (636 atoms): 305 to 613 s each on 60 vCPUs (Intel Xeon).", "r²SCAN single point in our DFT code, 4 runs (636 atoms): 110 to 433 s each on 32 vCPUs (AMD EPYC).", "r²SCAN band edges of a bulk crystal in our DFT code, 2 runs (2 atoms): 4 to 5 s each on 16 vCPUs (AMD EPYC).", "HSE06 band edges of a bulk crystal in our DFT code (2 atoms): 6 s on 16 vCPUs (AMD EPYC)."]}